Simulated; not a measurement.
{"formula": "Tl3ThCl7", "space_group": "Cm", "property": "refractive index and optical absorption", "method": {"name": "r²SCAN with spin–orbit coupling, by independent particles, with the shift that would give HSE06's gap without the coupling, and without excitons, local fields or phonons", "program": "dft", "known_error": "In our tests it missed 15 measured gaps of compounds of Tl, Pb or Bi by 0.4 eV on average, mostly too low, and eight refractive indices were 4% too high."}, "notes": ["Each transition is smeared by 0.1 eV, which limits how well an onset is placed.", "In our tests on five halides of Tl or Pb, HSE06's gap with the coupling was 0.4 to 1.0 eV narrower than the measured one.", "The remaining notes are on the crystal's structure and ground state.", "Without spin–orbit coupling, the gap in r²SCAN+rVV10 of a halide of Tl or Pb is typically about 10% too narrow.", "With spin–orbit coupling a gap in r²SCAN+rVV10 is usually too narrow, so it needn't be nearer the real one than the gap without."], "caution": "The crystal's structure or ground state is in some doubt; see the notes after the results.", "values": {"refractive_index_at_long_wavelengths": 1.97, "electronic_permittivity": 3.88, "refractive_index_at_589_nm": 2.03, "refractive_index_at_589_nm_by_polarisation": {"along b": 2.01, "at 22° from a": 2.03, "at 42° from c": 2.04}, "birefringence_at_long_wavelengths": 0.025, "birefringence_at_589_nm": 0.029, "abbe_number": 23, "onset_of_direct_absorption_at_1_per_μm_eV": 4.64, "onset_above_band_gap_eV": 0.12, "onset_of_direct_absorption_at_10_per_μm_eV": 4.83, "direct_absorption_at_589_nm_per_μm": 0, "efficiency_of_an_ideal_solar_cell_0.5_μm_thick_by_direct_absorption_percent": 0.0}, "structure": {"cell": {"a": 9.033, "b": 10.615, "c": 7.394, "beta": 109.87}, "sites": [["Tl", "2a", 0, 0, 0], ["Tl", "4b", 0.0796, 0.2446, 0.4498], ["Th", "2a", 0.497, 0, 0.9186], ["Cl", "2a", 0.1729, 0, 0.7069], ["Cl", "2a", 0.3833, 0, 0.2134], ["Cl", "2a", 0.6677, 0, 0.6753], ["Cl", "4b", 0.2292, 0.3407, 0.1425], ["Cl", "4b", 0.4204, 0.2381, 0.7588]], "relaxed_in": "r²SCAN+rVV10", "starting_structure": "a calculated one from the Alexandria database"}, "ground_state": {"method": "r²SCAN+rVV10", "program": "dft", "energy_above_hull_meV_per_atom": 37, "magnetic_order": "none"}, "notes_on_the_results": {"notes": ["Every transition is moved up by 0.66 eV, which without the coupling would make the least direct gap 4.90 eV, as in HSE06. The coupling narrows r²SCAN's least direct gap by 0.27 eV, to 3.98 eV, which the shift makes 4.64 eV. It narrows r²SCAN's band gap by 0.25 eV, and the same change turns the 4.76 eV in HSE06 into 4.51 eV.", "The polarisations' onsets lie close together: their spread, from where one reaches 1 per μm to where all do, is 0.04 eV.", "Up to 12 eV, the mean ε₂, smoothed by 0.1 eV, has peaks of 5.2 at 6.2 eV and 2.8 at 10.3 eV.", "Without the coupling, by the same functional and shift, absorption would reach 1 per μm at 4.90 eV, which is 0.14 eV above its band gap of 4.76 eV; the index at 589 nm would be 2.01; the Abbe number would be 25.1; a film's efficiency would be 0.0%.", "The remaining notes are on the crystal's structure and ground state.", "The crystal's relaxation moved far from the starting structure."]}, "run_times": {"this_property": ["r²SCAN single point, 2 runs (11 atoms): 24 s (36 k-points) and 51 s (120 k-points) on 4 vCPUs (Intel Xeon).", "r²SCAN single point with band energies (11 atoms, 36 k-points, bands at 73 k-points): 14 s on 16 vCPUs (Intel Xeon).", "r²SCAN single point with band energies, 2 runs (11 atoms, 36 k-points): 50 s (bands at 30 k-points) and 54 s (bands at 39 k-points) on 4 vCPUs (Intel Xeon).", "HSE06 single point with band energies (11 atoms, 18 k-points, bands at 6 k-points): 40 s on 16 vCPUs (Intel Xeon).", "r²SCAN+SOC single point with band energies (11 atoms, 36 k-points, with a search for the band edges over many further k-points): 23 s on 16 vCPUs (Intel Xeon).", "r²SCAN+SOC single point with independent-particle optics (11 atoms, 45 k-points, 1,215-point k-mesh for the optics, 242 bands): 12 min on 16 vCPUs (Intel Xeon).", "r²SCAN single point with independent-particle optics (11 atoms, 45 k-points, 1,215-point k-mesh for the optics, 121 bands): 2.2 min on 16 vCPUs (Intel Xeon).", "r²SCAN single point with independent-particle optics (11 atoms, 48 k-points, 121 bands, k·p interpolation between the k-points): 75 s on 4 vCPUs (Intel Xeon).", "Together these used 4.4 vCPU-hours."]}}